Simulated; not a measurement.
{"material": "amorphous Be₀.₇Y₀.₃O₁.₁₅ on monolayer MoS₂", "family": "amorphous insulators on monolayer channels", "design": {"channel": "MoS2", "host": "Be", "guest": "Y", "share": 0.3, "nitrogen": 0}, "what": "one periodic stack of amorphous Be₀.₇Y₀.₃O₁.₁₅ and monolayer MoS₂, with two interfaces", "formula": "Be46Mo12Y20H8O80S24", "method": "A stack is periodic, with one perfect trigonal prismatic sheet of 12 formula units between the two faces of a film of the insulator. The film was melted and quenched alone by the learned potential PET-MAD, with every mass set to 25 u, and four hydrogens on each face, which extra anions balance (two H₂O in an oxide). Restraints kept it within 21 Å, the anions apart, and each hydrogen on an anion near its face. That potential, with D3's dispersion, laid the sheet on the film and set the stack's height. Then r²SCAN+rVV10 relaxed its atoms for up to about eight steps at Γ, and r²SCAN at one other k-point lined up the sheet and the film's middle by the potentials at their atoms. The insulator's edges are medians over 6 cells of the glass alone, which PET-MAD quenched and r²SCAN relaxed. They are from PBE0 with 1/ε∞ of exact exchange, in one snapshot of PET-MAD's zero-point and 300 K vibrations. The sheet is cut from the 2H crystal, as r²SCAN+rVV10 relaxes that. Its edges are the free sheet's in HSE06, each moved as spin–orbit coupling moves r²SCAN's. The code is our DFT code, but for the crystal, the spin–orbit shifts and the glass's ε∞, which are VASP's.", "check_against_measurements": {"summary": "This method failed its check, against 20 barriers for holes by photoemission on MoS₂ and WS₂ of one or more layers. A change of insulator was 1.31 eV off (root mean square), where 0.5 was allowed and predicting no change gives 1.28. The values were 1.0 eV off, and the worst, one each of TiO₂ and ZnO, 2.5 eV. Three changes of channel on silica were 0.95 eV off, against 0.57. Six conduction edges by internal photoemission were from 0.4 eV too low to 1.4 eV too high. These figures are from before hydrogen was tethered to the anions in the melt. The channel's gap, which the barrier for electrons subtracts, is unchecked, as are the density, the permittivity and the bonds.", "properties": {}}, "caveats": ["The barriers rest on the dipoles of the film's faces, which the potential and the assumed amount of hydrogen set, and the standard errors leave that out. The potential feels no long-range field, and nothing keeps a film unpolarised. So a stack's barriers are for the film's middle, between faces whose own can differ by 2 eV. An insulator that is grown on a sheet may meet it quite differently, and its screening of the sheet's gap isn't included.", "A stack has a gap if r²SCAN gives it over 0.3 eV at its one k-point. The others are averaged in, and the mean is unsound if they are the majority.", "By our own rule, a cell is partly crystallised if its cations' strongest Bragg peak is over half a perfect crystal's. Glassy ones have 0.15 to 0.4 of it, and some lie between.", "The hybrid's gaps of these glasses can miss those of real films by about 2 eV either way. Silica's is 9.9 eV against a measured 8.9 (Afanas'ev and Stesmans, 2000).", "The quick quench leaves defects in some films, such as molecules of water, or silicon with under four anions."], "this_stack": {"electron_barrier_ev": 3.196, "hole_barrier_ev": 1.657, "r2scan_gap_at_one_k_point_ev": 1.853}, "mean_of_all_stacks": {"electron_barrier_ev": 3.649, "hole_barrier_ev": 1.206, "percent_with_a_gap": 100.0}, "partly_crystallised": false, "strongest_bragg_peak_of_the_cations": 0.165, "closest_pair_across_without_hydrogen": {"atoms": "S–Be", "angstrom": 2.53}, "hydrogens_on_no_anion": 0, "oxygens_with_two_or_more_hydrogens": 0, "quench_ps": 15.3, "structure_from_learned_potential": {"lattice_angstrom": [[11.0, 0.0, 0.0], [-5.5, 9.526, 0.0], [0.0, 0.0, 25.348]], "sites_fractional": [["Mo", 0.1603, 0.6697, 0.0536], ["S", 0.8242, 0.3354, 0.9914], ["S", 0.8246, 0.336, 0.1141], ["Mo", 0.3248, 0.003, 0.0534], ["S", 0.9943, 0.6723, 0.994], ["S", 0.991, 0.6692, 0.1144], ["Mo", 0.1574, 0.1697, 0.0528], ["S", 0.8253, 0.8384, 0.992], ["S", 0.8211, 0.8354, 0.1129], ["Mo", 0.3238, 0.502, 0.0519], ["S", 0.9913, 0.17, 0.9913], ["S", 0.9911, 0.1703, 0.114], ["Mo", 0.4911, 0.8361, 0.0526], ["S", 0.157, 0.5033, 0.9911], ["S", 0.1586, 0.5015, 0.1141], ["Mo", 0.4906, 0.3351, 0.0519], ["S", 0.1575, 0.0027, 0.9922], ["S", 0.158, 0.0047, 0.1149], ["Mo", 0.6566, 0.6688, 0.0515], ["S", 0.323, 0.334, 0.9907], ["S", 0.3248, 0.3369, 0.1134], ["Mo", 0.8238, 0.0042, 0.0527], ["S", 0.4901, 0.6695, 0.9907], ["S", 0.4907, 0.6685, 0.1131], ["Mo", 0.6578, 0.1693, 0.0528], ["S", 0.3247, 0.8365, 0.9919], ["S", 0.3261, 0.8369, 0.1146], ["Mo", 0.8243, 0.5015, 0.0526], ["S", 0.4911, 0.1679, 0.9913], ["S", 0.4919, 0.1709, 0.1141], ["Mo", 0.9914, 0.8379, 0.0538], ["S", 0.6591, 0.502, 0.9906], ["S", 0.6571, 0.5028, 0.1132], ["Mo", 0.991, 0.3361, 0.0526], ["S", 0.657, 0.0032, 0.9912], ["S", 0.657, 0.0028, 0.1141], ["O", 0.7199, 0.0962, 0.7914], ["O", 0.4016, 0.2139, 0.4703], ["Be", 0.7655, 0.7736, 0.6639], ["Be", 0.588, 0.7238, 0.3363], ["O", 0.4461, 0.2214, 0.7833], ["O", 0.1003, 0.2166, 0.5229], ["Be", 0.7969, 0.4092, 0.377], ["Be", 0.4444, 0.7714, 0.6986], ["Be", 0.7062, 0.0071, 0.7423], ["Be", 0.4233, 0.3085, 0.7421], ["Be", 0.0611, 0.4073, 0.6798], ["O", 0.0375, 0.7165, 0.4088], ["O", 0.254, 0.4898, 0.3616], ["Be", 0.3889, 0.4709, 0.3581], ["Y", 0.3479, 0.6016, 0.6097], ["O", 0.6384, 0.6301, 0.8385], ["Y", 0.7433, 0.5098, 0.8517], ["O", 0.0238, 0.1241, 0.3161], ["O", 0.6086, 0.1484, 0.494], ["O", 0.5706, 0.6923, 0.5787], ["O", 0.3408, 0.7129, 0.5359], ["Y", 0.442, 0.9315, 0.5668], ["O", 0.4836, 0.3782, 0.8706], ["Be", 0.4435, 0.3385, 0.4329], ["O", 0.4054, 0.0361, 0.6832], ["O", 0.4459, 0.6238, 0.6925], ["O", 0.593, 0.1618, 0.6012], ["Be", 0.3345, 0.3257, 0.6002], ["O", 0.5454, 0.5687, 0.3477], ["Be", 0.6408, 0.5396, 0.3838], ["Be", 0.7201, 0.5361, 0.4879], ["O", 0.8724, 0.72, 0.8944], ["O", 0.6241, 0.511, 0.5406], ["O", 0.0578, 0.6306, 0.5035], ["O", 0.7791, 0.0912, 0.6931], ["O", 0.9399, 0.3316, 0.8317], ["O", 0.6553, 0.265, 0.8401], ["Be", 0.0896, 0.8975, 0.3959], ["O", 0.4696, 0.7438, 0.3155], ["O", 0.1965, 0.2297, 0.8449], ["Y", 0.4289, 0.0289, 0.4344], ["Be", 0.1414, 0.2242, 0.6918], ["O", 0.944, 0.5479, 0.8868], ["O", 0.5594, 0.9564, 0.3942], ["O", 0.0601, 0.9776, 0.4393], ["Y", 0.1083, 0.515, 0.4345], ["Be", 0.4775, 0.5027, 0.6838], ["O", 0.965, 0.3532, 0.4983], ["O", 0.185, 0.2491, 0.6289], ["Be", 0.3156, 0.9478, 0.3218], ["Be", 0.9215, 0.4671, 0.5185], ["O", 0.1297, 0.53, 0.6361], ["Y", 0.5181, 0.0723, 0.768], ["Be", 0.2246, 0.3574, 0.4116], ["O", 0.3814, 0.5279, 0.8129], ["O", 0.7797, 0.5441, 0.3693], ["Y", 0.7932, 0.1967, 0.5564], ["O", 0.0735, 0.9015, 0.743], ["Be", 0.9842, 0.2238, 0.4754], ["O", 0.27, 0.4545, 0.4634], ["O", 0.8655, 0.847, 0.2293], ["Y", 0.1983, 0.0362, 0.6473], ["Y", 0.0309, 0.3272, 0.3259], ["Be", 0.3265, 0.2496, 0.8772], ["Be", 0.2462, 0.7526, 0.4971], ["O", 0.4735, 0.4431, 0.6299], ["O", 0.2237, 0.8375, 0.6214], ["O", 0.33, 0.4332, 0.5558], ["O", 0.0553, 0.9338, 0.5795], ["Be", 0.4583, 0.8723, 0.3382], ["O", 0.3451, 0.3346, 0.3898], ["Y", 0.0338, 0.9581, 0.2767], ["O", 0.34, 0.1821, 0.5809], ["Be", 0.6216, 0.8662, 0.4099], ["Be", 0.7864, 0.2322, 0.6937], ["Be", 0.6309, 0.1081, 0.3546], ["Y", 0.933, 0.7078, 0.5786], ["O", 0.843, 0.0777, 0.4741], ["Y", 0.0927, 0.719, 0.7604], ["Be", 0.497, 0.2409, 0.8467], ["Be", 0.7783, 0.2318, 0.8253], ["O", 0.7773, 0.8939, 0.6322], ["O", 0.6601, 0.9597, 0.5531], ["O", 0.2696, 0.2166, 0.7217], ["O", 0.6209, 0.8159, 0.466], ["O", 0.8792, 0.4562, 0.5793], ["Be", 0.8713, 0.0511, 0.6546], ["Be", 0.3405, 0.8757, 0.666], ["O", 0.7098, 0.843, 0.3683], ["O", 0.7939, 0.7948, 0.724], ["O", 0.4552, 0.8356, 0.6412], ["Be", 0.2224, 0.3668, 0.5136], ["Be", 0.2983, 0.6406, 0.3176], ["O", 0.5442, 0.4636, 0.7296], ["O", 0.261, 0.742, 0.7056], ["Be", 0.0043, 0.7061, 0.8974], ["Y", 0.7637, 0.4925, 0.7016], ["O", 0.864, 0.5637, 0.7751], ["Be", 0.9983, 0.4796, 0.8514], ["Be", 0.2102, 0.7831, 0.3889], ["O", 0.2746, 0.743, 0.4365], ["O", 0.5534, 0.8705, 0.7428], ["Y", 0.2201, 0.0739, 0.7978], ["Be", 0.6969, 0.2715, 0.4543], ["Be", 0.0685, 0.2049, 0.586], ["Y", 0.9182, 0.0183, 0.3928], ["O", 0.144, 0.5805, 0.8204], ["Be", 0.6065, 0.5706, 0.5961], ["O", 0.005, 0.0548, 0.6894], ["O", 0.2434, 0.9735, 0.2708], ["Be", 0.5477, 0.15, 0.659], ["O", 0.4824, 0.0266, 0.3215], ["O", 0.9467, 0.4327, 0.3727], ["Be", 0.7129, 0.9503, 0.4967], ["Y", 0.5436, 0.2854, 0.5419], ["O", 0.2924, 0.9232, 0.5055], ["O", 0.9065, 0.3781, 0.6796], ["O", 0.1806, 0.526, 0.2755], ["Be", 0.9818, 0.6874, 0.4668], ["O", 0.9263, 0.1649, 0.6069], ["Y", 0.5806, 0.6859, 0.7676], ["O", 0.9871, 0.6381, 0.6638], ["Be", 0.9138, 0.6893, 0.3695], ["O", 0.768, 0.4162, 0.484], ["O", 0.7833, 0.1465, 0.3298], ["Be", 0.1512, 0.6896, 0.6543], ["O", 0.2732, 0.7714, 0.3345], ["O", 0.301, 0.9101, 0.7958], ["O", 0.2467, 0.9501, 0.3798], ["O", 0.1509, 0.8206, 0.8798], ["O", 0.8582, 0.6858, 0.4938], ["O", 0.7445, 0.637, 0.6356], ["O", 0.1184, 0.3433, 0.7171], ["O", 0.6505, 0.245, 0.7029], ["Y", 0.4923, 0.6077, 0.497], ["O", 0.0574, 0.2625, 0.4152], ["O", 0.6686, 0.2522, 0.394], ["Y", 0.16, 0.3778, 0.8011], ["O", 0.5839, 0.4904, 0.442], ["O", 0.9676, 0.8428, 0.3497], ["Be", 0.4862, 0.5098, 0.8471], ["O", 0.3501, 0.1225, 0.8728], ["Y", 0.1794, 0.0537, 0.5112], ["Be", 0.9503, 0.9174, 0.7225], ["Be", 0.9646, 0.4896, 0.6316], ["Be", 0.6641, 0.8509, 0.5915], ["H", 0.786, 0.7954, 0.2072], ["H", 0.1655, 0.5644, 0.2438], ["H", 0.7692, 0.0728, 0.3056], ["H", 0.3114, 0.0055, 0.2429], ["H", 0.2808, 0.8867, 0.8334], ["H", 0.2199, 0.6494, 0.8417], ["H", 0.8576, 0.7978, 0.8904], ["H", 0.1999, 0.9122, 0.8964]]}, "structure_after_r2scan": {"lattice_angstrom": [[11.0, 0.0, 0.0], [-5.5, 9.526, 0.0], [0.0, 0.0, 25.348]], "sites_fractional": [["Mo", 0.1935, 0.7275, 0.0524], ["S", 0.8578, 0.3929, 0.9905], ["S", 0.859, 0.3939, 0.1138], ["Mo", 0.3588, 0.0603, 0.0526], ["S", 0.0279, 0.7287, 0.9917], ["S", 0.0256, 0.7273, 0.1138], ["Mo", 0.1916, 0.2271, 0.0527], ["S", 0.8589, 0.8946, 0.9903], ["S", 0.8581, 0.8948, 0.1131], ["Mo", 0.3588, 0.5602, 0.0522], ["S", 0.0261, 0.2277, 0.9904], ["S", 0.0245, 0.2271, 0.1139], ["Mo", 0.5258, 0.8938, 0.052], ["S", 0.1925, 0.5605, 0.9903], ["S", 0.1924, 0.5603, 0.1139], ["Mo", 0.5247, 0.3926, 0.053], ["S", 0.1923, 0.0609, 0.991], ["S", 0.1915, 0.0602, 0.1143], ["Mo", 0.6923, 0.7269, 0.0517], ["S", 0.3583, 0.3927, 0.991], ["S", 0.3582, 0.3939, 0.1142], ["Mo", 0.8586, 0.0609, 0.0518], ["S", 0.5253, 0.7267, 0.9902], ["S", 0.5261, 0.7272, 0.1135], ["Mo", 0.6918, 0.2269, 0.0525], ["S", 0.3592, 0.8946, 0.9905], ["S", 0.3598, 0.8937, 0.114], ["Mo", 0.8586, 0.5601, 0.0521], ["S", 0.525, 0.2267, 0.9909], ["S", 0.5254, 0.2263, 0.1144], ["Mo", 0.025, 0.8944, 0.0524], ["S", 0.6895, 0.557, 0.9912], ["S", 0.6926, 0.5609, 0.114], ["Mo", 0.0255, 0.3941, 0.0521], ["S", 0.6918, 0.061, 0.9902], ["S", 0.6921, 0.06, 0.1137], ["O", 0.7302, 0.0917, 0.8001], ["O", 0.3921, 0.2041, 0.4722], ["Be", 0.7453, 0.752, 0.666], ["Be", 0.5683, 0.7038, 0.3348], ["O", 0.4497, 0.2149, 0.7859], ["O", 0.0847, 0.1978, 0.5253], ["Be", 0.7772, 0.3902, 0.3771], ["Be", 0.5526, 0.8074, 0.6832], ["Be", 0.7288, 0.0139, 0.7502], ["Be", 0.4214, 0.3001, 0.7446], ["Be", 0.0569, 0.4101, 0.6804], ["O", 0.0264, 0.6971, 0.4066], ["O", 0.2363, 0.472, 0.3629], ["Be", 0.3702, 0.4514, 0.3581], ["Y", 0.3376, 0.5958, 0.6133], ["O", 0.6404, 0.6082, 0.8371], ["Y", 0.7553, 0.5001, 0.8509], ["O", 0.9944, 0.0969, 0.3154], ["O", 0.5985, 0.1361, 0.4958], ["O", 0.5575, 0.6776, 0.5769], ["O", 0.3318, 0.7026, 0.5377], ["Y", 0.4275, 0.9251, 0.5706], ["O", 0.4817, 0.362, 0.8749], ["Be", 0.4281, 0.3253, 0.4336], ["O", 0.4067, 0.0237, 0.6894], ["O", 0.4871, 0.63, 0.6854], ["O", 0.5834, 0.1472, 0.6037], ["Be", 0.3224, 0.3062, 0.6011], ["O", 0.526, 0.5481, 0.345], ["Be", 0.6237, 0.5242, 0.3818], ["Be", 0.7018, 0.5224, 0.482], ["O", 0.8545, 0.7058, 0.9011], ["O", 0.6212, 0.5044, 0.5384], ["O", 0.0267, 0.6054, 0.5029], ["O", 0.7893, 0.1032, 0.7007], ["O", 0.9481, 0.331, 0.8404], ["O", 0.6624, 0.2616, 0.8442], ["Be", 0.0791, 0.8797, 0.3959], ["O", 0.4506, 0.7241, 0.3136], ["O", 0.1968, 0.2115, 0.848], ["Y", 0.4218, 0.0247, 0.4342], ["Be", 0.1375, 0.2166, 0.6933], ["O", 0.9761, 0.5768, 0.8815], ["O", 0.5421, 0.9417, 0.3916], ["O", 0.0531, 0.9619, 0.4395], ["Y", 0.0904, 0.4968, 0.435], ["Be", 0.4974, 0.4947, 0.679], ["O", 0.9439, 0.33, 0.4961], ["O", 0.1731, 0.2249, 0.6308], ["Be", 0.2981, 0.9289, 0.3211], ["Be", 0.8978, 0.4432, 0.5158], ["O", 0.1188, 0.5198, 0.633], ["Y", 0.5356, 0.0785, 0.7676], ["Be", 0.2068, 0.3389, 0.4126], ["O", 0.3808, 0.509, 0.8144], ["O", 0.7632, 0.5271, 0.3679], ["Y", 0.7828, 0.1786, 0.5574], ["O", 0.082, 0.8915, 0.7413], ["Be", 0.9665, 0.2031, 0.4743], ["O", 0.2499, 0.4334, 0.4655], ["O", 0.8558, 0.8003, 0.2259], ["Y", 0.1827, 0.0111, 0.6481], ["Y", 0.0092, 0.3044, 0.3266], ["Be", 0.327, 0.2313, 0.8792], ["Be", 0.2511, 0.7476, 0.4963], ["O", 0.4714, 0.4175, 0.6271], ["O", 0.2312, 0.8378, 0.6233], ["O", 0.3135, 0.4193, 0.5597], ["O", 0.0375, 0.9094, 0.5794], ["Be", 0.4397, 0.8532, 0.3352], ["O", 0.3267, 0.3158, 0.3904], ["Y", 0.0111, 0.9352, 0.2761], ["O", 0.3278, 0.1602, 0.5813], ["Be", 0.6028, 0.8501, 0.4076], ["Be", 0.7868, 0.2383, 0.6949], ["Be", 0.6106, 0.0887, 0.3512], ["Y", 0.8983, 0.6831, 0.5703], ["O", 0.8277, 0.0549, 0.4737], ["Y", 0.1062, 0.7195, 0.7769], ["Be", 0.5013, 0.2323, 0.8495], ["Be", 0.7871, 0.228, 0.8324], ["O", 0.719, 0.8702, 0.6467], ["O", 0.6457, 0.9424, 0.5535], ["O", 0.2609, 0.2128, 0.7283], ["O", 0.5983, 0.8006, 0.4642], ["O", 0.8519, 0.4192, 0.5765], ["Be", 0.8577, 0.0397, 0.6611], ["Be", 0.3349, 0.8569, 0.6739], ["O", 0.691, 0.8232, 0.367], ["O", 0.7977, 0.7569, 0.7228], ["O", 0.4517, 0.826, 0.6451], ["Be", 0.2056, 0.3494, 0.5171], ["Be", 0.2793, 0.6207, 0.3174], ["O", 0.5449, 0.4503, 0.7288], ["O", 0.216, 0.725, 0.7076], ["Be", 0.0004, 0.7251, 0.8924], ["Y", 0.7764, 0.5045, 0.7013], ["O", 0.8761, 0.5595, 0.7763], ["Be", 0.0233, 0.4839, 0.8565], ["Be", 0.2, 0.7663, 0.3892], ["O", 0.261, 0.7214, 0.4368], ["O", 0.5914, 0.8695, 0.7421], ["Y", 0.2213, 0.0591, 0.7988], ["Be", 0.6827, 0.2557, 0.4542], ["Be", 0.0535, 0.1805, 0.5884], ["Y", 0.9027, 0.994, 0.3942], ["O", 0.1673, 0.5664, 0.823], ["Be", 0.5933, 0.5559, 0.5931], ["O", 0.9874, 0.0296, 0.6916], ["O", 0.2227, 0.957, 0.2719], ["Be", 0.5416, 0.1421, 0.6617], ["O", 0.4643, 0.0066, 0.3171], ["O", 0.926, 0.4103, 0.3736], ["Be", 0.6934, 0.9319, 0.4961], ["Y", 0.5383, 0.2773, 0.545], ["O", 0.2859, 0.9101, 0.5045], ["O", 0.9039, 0.3834, 0.6802], ["O", 0.1605, 0.5038, 0.2761], ["Be", 0.963, 0.6666, 0.4634], ["O", 0.9087, 0.1342, 0.6089], ["Y", 0.5746, 0.666, 0.7682], ["O", 0.9681, 0.6278, 0.6464], ["Be", 0.9006, 0.6704, 0.3685], ["O", 0.7516, 0.4034, 0.4799], ["O", 0.763, 0.1351, 0.3258], ["Be", 0.1313, 0.6885, 0.6534], ["O", 0.2563, 0.7527, 0.3339], ["O", 0.3299, 0.909, 0.8002], ["O", 0.2367, 0.9329, 0.3805], ["O", 0.113, 0.8557, 0.8616], ["O", 0.8384, 0.6743, 0.4838], ["O", 0.7278, 0.6265, 0.6324], ["O", 0.113, 0.3385, 0.7157], ["O", 0.6497, 0.2461, 0.7033], ["Y", 0.4708, 0.5951, 0.497], ["O", 0.04, 0.2405, 0.4148], ["O", 0.6461, 0.2322, 0.3939], ["Y", 0.1569, 0.354, 0.8011], ["O", 0.5659, 0.4777, 0.4401], ["O", 0.9545, 0.8259, 0.3502], ["Be", 0.4879, 0.4905, 0.848], ["O", 0.356, 0.1067, 0.8751], ["Y", 0.1692, 0.0383, 0.5123], ["Be", 0.948, 0.8913, 0.7228], ["Be", 0.9533, 0.4789, 0.6256], ["Be", 0.6437, 0.834, 0.5923], ["H", 0.7651, 0.7332, 0.2128], ["H", 0.1425, 0.5422, 0.245], ["H", 0.7534, 0.0597, 0.3035], ["H", 0.2941, 0.9967, 0.2451], ["H", 0.3412, 0.9178, 0.8381], ["H", 0.2636, 0.6148, 0.835], ["H", 0.822, 0.7684, 0.8908], ["H", 0.195, 0.9264, 0.8813]]}, "definitions": "The barrier for holes is the channel's valence edge less the insulator's, and that for electrons is the insulator's conduction edge less the channel's. By our own rule, the glass's valence edge passes over one filled level for every 20 anions, which in oxides usually puts it 0.2 to 0.7 eV under the highest, and with nitrogen can put it further. Its conduction edge passes over up to as many empty levels that are spread over fewer than ten atoms.", "run_times": ["r²SCAN and HSE06 on the channel in our DFT code, 2 runs (3 to 12 atoms): 8 to 30 s each on 16 vCPUs (AMD EPYC, Intel Xeon).", "melt, quench and vibrations of the glass with PET-MAD, 6 runs (129 atoms): 2,192 to 3,341 s each on 4 vCPUs (AMD EPYC).", "r²SCAN relaxation of the glass in our DFT code, 6 runs (129 atoms): 73 to 225 s each on 16 vCPUs (AMD EPYC, Intel Xeon).", "levels of the glass in our DFT code, once with HSE06 and twice with dielectric-dependent PBE0, 6 runs (129 atoms): 179 to 435 s each on 16 vCPUs (AMD EPYC, Intel Xeon).", "melt and quench of the film with PET-MAD, 16 runs (154 atoms): 1,978 to 3,199 s each on 4 vCPUs (AMD EPYC).", "relaxation of the sheet on the film with PET-MAD and D3, 16 runs (190 atoms): 588 to 1,323 s each on 4 vCPUs (AMD EPYC).", "r²SCAN+rVV10 relaxation of the stack in our DFT code, 16 runs (190 atoms): 67 to 285 s each on 16 vCPUs (AMD EPYC)."]}